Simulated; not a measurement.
{"formula": "FeRuO4", "space_group": "I4_1md", "property": "phonon spectrum", "method": {"name": "harmonic phonons by finite displacements in r²SCAN+U", "program": "The DFT code for the forces and phonopy 4.13 for the dynamical matrices, with our own scripts for the force constants, their interpolation and the sums", "known_error": "In our tests of r²SCAN on magnetic insulators, mostly with a U, the highest optical frequency at Γ, without any longitudinal shift, was typically 1% from the measured one and at worst 35% (17 crystals), and the entropy, which lacks the spins' part, up to 22% too low (4). Those tests had phonopy's usual interpolation, and not this one, which hasn't been tested against measurement. It's least sure for the softest sound waves, which it can make too stiff or too soft, and so for the displacements, above all in layers, chains or molecules."}, "notes": ["The force constants are from frozen waves at 4 distinct wavevectors, on a superlattice that is at least 10 Å across.", "The LO–TO splitting is from Born charges and ε∞ found by perturbation theory with PBEsol+U, on the crystal as relaxed in PBEsol+U, with a U of 3.5 eV on Fe and 3.5 eV on Ru, so the longitudinal modes and the highest frequency are less sure than the rest.", "The sums over the modes are given whether or not the crystal survives to each temperature, and leave out anharmonicity, thermal expansion and the spins' part.", "An instability between the calculated wavevectors could be missed, as could a weak one to a uniform strain.", "The Debye temperature is that of a Debye spectrum with the same mean frequency, and can lie far from the usual one, which rests on the sound waves.", "Wavevectors q are in the reciprocal axes of the conventional cell.", "The remaining notes are on the crystal's structure and ground state.", "r²SCAN+U can choose the wrong magnetic order, or give one to a crystal that really has none."], "caution": "The crystal's structure or ground state is in some doubt; see the notes after the results.", "structure": {"cell": {"a": 6.468, "c": 6.033}, "sites": [["Fe", "4a", 0, 0, 0], ["Ru", "4a", 0, 0, 0.4877], ["O", "8b", 0, 0.1981, 0.2525], ["O", "8b", 0, 0.1974, 0.7339]], "relaxed_in": "r²SCAN+U (U = 2.5 eV on Fe)", "starting_structure": "a calculated one from the Alexandria database"}, "values": {"has_imaginary_modes": false, "highest_frequency_cm-1": 748, "optical_frequencies_at_gamma_cm-1": [117, 131, 131, 159, 218, 218, 220, 220, 279, 294, 305, 317, 317, 341, 341, 342, 394, 402, 413, 413, 442, 491, 498, 498, 521, 534, 534, 600, 600, 649, 676, 703, 748], "frequencies_at_zone_boundary_cm-1": {"q = (1/2, 0, 1/2)": [98, 122, 132, 171, 180, 192, 193, 214, 235, 254, 259, 273, 276, 292, 295, 296, 317, 355, 361, 377, 411, 431, 441, 457, 458, 500, 505, 527, 540, 604, 610, 626, 660, 671, 717, 737], "q = (0, 0, 1)": [106, 106, 131, 131, 136, 136, 205, 205, 266, 266, 274, 274, 291, 291, 325, 325, 326, 326, 364, 364, 413, 413, 429, 429, 464, 464, 530, 530, 541, 541, 607, 607, 672, 672, 725, 725], "q = (1/2, 1/2, 0)": [121, 121, 132, 132, 161, 161, 192, 192, 220, 220, 257, 257, 289, 289, 317, 317, 334, 334, 384, 384, 404, 404, 435, 435, 483, 483, 523, 523, 595, 595, 626, 626, 661, 661, 730, 730]}, "dispersion_cm-1": {"(ζ, 0, 0)": {"ζ = 0": [0, 0, 0, 117, 131, 132, 159, 218, 220, 220, 228, 279, 294, 305, 317, 335, 341, 342, 370, 394, 402, 413, 416, 442, 491, 498, 498, 521, 534, 586, 600, 649, 676, 685, 703, 748], "ζ = 1/2*": [72, 99, 133, 134, 143, 173, 179, 204, 218, 225, 258, 277, 280, 298, 316, 327, 334, 341, 379, 389, 389, 413, 430, 445, 474, 481, 518, 529, 539, 603, 606, 627, 663, 680, 714, 742], "ζ = 1": [106, 106, 131, 131, 136, 136, 205, 205, 266, 266, 274, 274, 291, 291, 325, 325, 326, 326, 364, 364, 413, 413, 429, 429, 464, 464, 530, 530, 541, 541, 607, 607, 672, 672, 725, 725]}, "(ζ, ζ, 0)": {"ζ = 0": [0, 0, 0, 117, 131, 132, 159, 218, 220, 220, 228, 279, 294, 305, 317, 335, 341, 342, 370, 394, 402, 413, 416, 442, 491, 498, 498, 521, 534, 586, 600, 649, 676, 685, 703, 748], "ζ = 1/4*": [75, 101, 118, 131, 133, 151, 157, 200, 203, 239, 241, 277, 300, 304, 310, 323, 325, 346, 375, 389, 394, 415, 434, 439, 481, 491, 511, 521, 556, 599, 611, 634, 668, 685, 705, 745], "ζ = 1/2": [121, 121, 132, 132, 161, 161, 192, 192, 220, 220, 257, 257, 289, 289, 317, 317, 334, 334, 384, 384, 404, 404, 435, 435, 483, 483, 523, 523, 595, 595, 626, 626, 661, 661, 730, 730]}, "(0, 0, ζ)": {"ζ = 0": [0, 0, 0, 117, 131, 131, 159, 218, 218, 220, 220, 279, 305, 317, 317, 341, 341, 341, 342, 402, 413, 413, 442, 486, 498, 498, 521, 534, 534, 552, 600, 600, 659, 676, 717, 748], "ζ = 1/2*": [100, 100, 124, 124, 186, 199, 219, 219, 246, 256, 256, 271, 276, 278, 300, 300, 304, 365, 365, 381, 429, 429, 459, 461, 461, 474, 531, 531, 532, 553, 599, 599, 666, 670, 722, 744], "ζ = 1": [106, 106, 131, 131, 136, 136, 205, 205, 266, 266, 274, 274, 291, 291, 325, 325, 326, 326, 364, 364, 413, 413, 429, 429, 464, 464, 530, 530, 541, 541, 607, 607, 672, 672, 725, 725]}}, "density_of_states": {"bin_width_cm-1": 40, "percent_of_modes": [0, 1, 3, 9, 7, 7, 8, 10, 7, 6, 7, 8, 4, 6, 2, 6, 5, 2, 4]}, "mean_frequency_cm-1": 381, "mean_frequency_by_element_cm-1": {"Fe": 230, "Ru": 252, "O": 451}, "debye_temperature_of_the_mean_frequency_K": 731, "widest_gap_cm-1": 12, "branch_groups": [{"branches": 32, "range_cm-1": [0, 649], "kinetic_energy_percent": {"O": 63, "Fe": 19, "Ru": 18}}, {"branches": 2, "range_cm-1": [659, 689], "kinetic_energy_percent": {"O": 94}}, {"branches": 2, "range_cm-1": [701, 748], "kinetic_energy_percent": {"O": 97}}], "zero_point_energy_meV_per_atom": 70.8, "vibrational_free_energy_meV_per_atom": {"50 K": 71, "100 K": 70, "200 K": 63, "298 K": 49, "600 K": -28, "1000 K": -186}, "vibrational_entropy_J_per_K_mol_atoms": {"50 K": 0.6, "100 K": 3.2, "200 K": 10.2, "298 K": 16.8, "600 K": 31.6, "1000 K": 43.7}, "isochoric_heat_capacity_J_per_K_mol_atoms": {"50 K": 1.7, "100 K": 6.4, "200 K": 14.3, "298 K": 18.6, "600 K": 23.0, "1000 K": 24.2}, "isochoric_specific_heat_at_298_K_J_per_g_K": 0.505, "mean_on_site_force_constant_N_per_m": {"Fe": 209, "Ru": 491, "O": 218}, "rms_displacement_along_one_axis_at_298_K_Å": {"Fe": 0.067, "Ru": 0.053, "O": 0.072}, "rms_displacement_along_one_axis_at_0_K_Å": {"Fe": 0.04, "Ru": 0.03, "O": 0.053}, "rms_displacement_by_axis_at_298_K_Å": {"Fe": {"c": 0.059, "perpendicular to c": 0.071}, "Ru": {"c": 0.049, "perpendicular to c": 0.055}, "O": {"c": 0.065, "perpendicular to c": 0.076}}}, "ground_state": {"method": "r²SCAN+U", "program": "dft", "energy_above_hull_meV_per_atom": 0, "magnetic_order": "antiferromagnetic"}, "notes_on_the_results": {"notes": ["For the interpolation, each force constant, apart from the dipoles' part, which is summed by Ewald's method, is shared among its pair's periodic images, with weights that fall as the seventh power of their distance, and the shares are then adjusted to meet Born and Huang's conditions of rotational invariance and zero stress. That leaves the modes at the superlattice's own wavevectors as they were calculated.", "The optical frequencies at Γ are without the shift of the longitudinal modes, which takes none above the highest.", "The zone's boundary is listed only where a wave doubles the cell. The softest mode there has 67% of its kinetic energy on Ru, 17% on O and 16% on Fe, and moves the atoms mostly perpendicular to c. Ru moves furthest.", "The forces are those of its calculated antiferromagnetic order at 0 K.", "The dispersion's lines are in the reciprocal axes of the conventional cell, and run from Γ up to the wave that doubles the primitive cell. A point with * is interpolated, which is least sure for the lowest branches, and can make a real mode imaginary, or an imaginary one real. At ζ = 0 the longitudinal modes have their shift for that direction.", "The remaining notes are on the crystal's structure and ground state.", "The crystal has moments on Ru, which has no U, and in our tests on such compounds the gap in r²SCAN+U was typically a third of HSE06's.", "The ground state leaves out spin–orbit coupling, which is strong on Ru, and can change or remove the moments, and with them the order and any gap."]}, "run_times": {"this_property": ["r²SCAN+U single point, 50 runs (spin-polarised): from 20 s (12 atoms, 8×8×8 k-mesh) to 2.1 min (24 atoms, 256 k-points) on 16 vCPUs (AMD EPYC), summing to 64 min.", "PBEsol+U single point, 10 runs (12 atoms, spin-polarised): from 7 s (45 k-points, light settings) to 32 s (360 k-points) on 4 vCPUs (AMD EPYC), summing to 2.6 min.", "PBEsol+U search for the lowest filling of the orbitals, 2 runs (12 atoms, 3×3×3 k-mesh, spin-polarised, light settings): 7 to 8 s each on 4 vCPUs (AMD EPYC).", "PBEsol+U relaxation (12 atoms, 192 k-points, spin-polarised, 6 steps): 13 s on 16 vCPUs (AMD EPYC).", "PBEsol+U single point with band energies (12 atoms, 7×7×7 k-mesh, bands at 149 k-points, spin-polarised): 19 s on 16 vCPUs (AMD EPYC).", "PBEsol+U single point with band energies (12 atoms, 7×7×7 k-mesh, bands at 18 k-points, spin-polarised): 22 s on 4 vCPUs (AMD EPYC).", "PBEsol+U DFPT permittivity and Born charges with their ground state (12 atoms, 7×7×7 k-mesh, further k-points of its own for the field's response, spin-polarised): 79 s on 16 vCPUs (AMD EPYC).", "phonopy, phonon spectrum and thermal properties from given force constants (12 atoms): 6 s on 4 vCPUs (AMD EPYC).", "phonopy, phonon spectrum and thermal properties from given force constants (12 atoms): 39 s on 1 vCPU (Intel Xeon).", "phonopy, phonon density of states from given force constants (12 atoms): 16 s on 1 vCPU (Intel Xeon).", "phonopy, phonon dispersion from given force constants (12 atoms): 1 s on 1 vCPU (Intel Xeon).", "Together these used 18 vCPU-hours."]}}